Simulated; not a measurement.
{"formula": "Mg2Ni3Sb", "space_group": "R-3m", "property": "orbital make-up of the electronic states", "method": {"name": "r²SCAN, with Löwdin's projections of the states", "program": "our DFT code", "known_error": "In our tests on 61 crystals, our DFT code and VASP agreed within 0.05 eV on a centre and 1 point on a share nine times in ten, but another choice of orbitals often changes a share by 10 to 60% of itself, and typically moves a centre by 0.1 eV, or by 0.3 for an early metal's d and 0.7 for a metal's p."}, "notes": ["Our DFT code projects the states on free atoms' orbitals, made orthogonal by Löwdin's method, and our own script averages over energy, so counts and shares are approximate.", "A shell's centre is the mean energy of the middle 80% of its filled states, over all its element's atoms, and its marks are the means around their 10% and 90% points. Its count includes its share of the bonds, so a formally empty shell has one too.", "Energies are from the Fermi level, and states are counted down to −12 eV, or −17 for Sb 5s and Sb 5p. A shell may have gaps between its marks, so its centre is a mean and needn't be a level. Weight in a distant band can pull a mark far out, and the centre too.", "Densities of states are of both spins, and are converged to about 5%, except beside narrow peaks and in dips. Those at the Fermi level are averaged over about 0.1 eV, so beside a steep edge they take in its tail.", "The rest of the states lies in shells that aren't named, such as most elements' outer s, or in no orbital, as between the atoms. Most metals' empty p shells aren't projected on, so their neighbours' counts and shares take in part of that weight.", "These states are calculated without spin–orbit coupling, which would split Sb 5p."], "values": {"filled_shells": {"Ni 3d": {"electrons_per_atom": 9.0, "centre_eV": -1.89, "lower_mark_eV": -3.3, "upper_mark_eV": -0.8}, "Sb 5s": {"electrons_per_atom": 1.6, "centre_eV": -11.08, "lower_mark_eV": -12.0, "upper_mark_eV": -5.0}, "Sb 5p": {"electrons_per_atom": 4.0, "centre_eV": -5.03, "lower_mark_eV": -6.9, "upper_mark_eV": -1.8}}, "states_at_the_fermi_level_per_eV_per_atom": 0.54, "mean_states_per_eV_per_atom_in_ranges_from_the_fermi_level": {"−1.5 to 0 eV": 1.22, "−0.3 to 0 eV": 0.41, "0 to 0.3 eV": 0.61, "0 to 1.5 eV": 0.35}, "shares_at_the_fermi_level_percent": {"Ni 3d": 53, "Sb 5p": 11, "Sb 5s": 2, "the rest": 34}, "states_at_the_fermi_level_per_eV_per_atom_of_its_element": {"Ni 3d": 0.57, "Sb 5s": 0.072, "Sb 5p": 0.35}}, "structure": {"cell": {"a": 5.107, "c": 11.898}, "sites": [["Mg", "6c", 0, 0, 0.3785], ["Ni", "9d", 0.5, 0, 0.5], ["Sb", "3a", 0, 0, 0]], "relaxed_in": "r²SCAN", "starting_structure": "a calculated one from the Alexandria database"}, "ground_state": {"method": "r²SCAN", "program": "our DFT code", "energy_above_hull_meV_per_atom": 74, "magnetic_order": "none"}, "notes_on_the_results": {"notes": ["Within 1.5 eV of the Fermi level the density of states, per eV and atom and averaged over about 0.1 eV, is highest (2.24) at −1.20 eV. It stays above half of that from −2.83 to −0.63 eV, which reaches beyond those 1.5 eV. Within 1.5 eV of the Fermi level it is lowest (0.22) at +1.40 eV."]}, "run_times": {"this_property": ["Our DFT code, r²SCAN single point with density of states (6 atoms, 9×9×9 k-mesh, 16×16×16 k-mesh for the density of states): 14 s on 16 vCPUs (AMD EPYC)."]}}